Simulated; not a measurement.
{"material": "Y₃Ge₅ on CdTe(001)", "family": "semiconductors under one contact", "design": {"semiconductor": "CdTe", "face": "(001)", "contact": "Y3Ge5"}, "name": "Y₃Ge₅ on CdTe(001)", "semiconductor": "CdTe", "semiconductor_face": "(001)", "contact": "Y3Ge5", "contact_structure": "AlB₂ type with ordered vacancies", "contact_space_group": "P-62m", "spin": "none, so any magnetic order is left out", "terminating_element": null, "segregated_element": null, "method": "Periodic cells of alternating semiconductor and contact, each with two interfaces and its own orientation of the contact, which takes the strain. The learned potential PET-MAD chose each cell's endings and arrangement. Our DFT code then relaxed all but the semiconductor's middle in r²SCAN (PAW, 480 eV). A barrier joins r²SCAN's Fermi level to the bulk's HSE06 band edges through the electrostatic potential in that middle, with spin–orbit coupling in the valence edge. It and the interface energy are means of the cell's two interfaces. The interface energy is against the bulk semiconductor and the strained contact, whose strain energy is the learned potential's, at the chemical potentials given, which are in the middle of any range that is left free, and against the pure element for any added atoms. That with no reservoir has each cell at the potentials that favour it least, of those that the two crystals allow. A relaxation has settled once its forces are under 0.12 eV/Å and the next step promises under 0.03 eV, or once they are under 0.35 eV/Å and two steps have gained under 0.03 eV.", "check_against_measurements": {"summary": "The calculated electron barriers were compared with 84 published values, for cleanly laid metals and a few silicides on 16 semiconductors, and their difference between two semiconductors under one contact was 0.42 eV off (root mean square), or 0.38 eV without two partly finished cases. Diamond, SiC, GaN and ZnO were then set aside, as their barriers had been 0.6 to 1.2 eV off in separate checks of changing the contact, and on the other eleven it was 0.30 eV off, against 0.58 eV for predicting none, with barriers that were 0.16 eV too low on average, and nearly 0.4 eV on ZnS, ZnTe and CdTe. The difference between two contacts on one III–V crystal was worse than predicting none, and so was that between two nitrides or other such compounds on Si or Ge. On Ge, counting a later comparison, six of the seven contacts that were calculated under 0.35 eV measure 0.49 to 0.60. The ordered alloys, InAs, GaSb, AlSb, AlP, BP, BAs, BeTe, CdSe, the polar faces of CdS, compound contacts on any of these but Si and Ge, hole barriers, interface energies and the effect of changing the face are unchecked.", "properties": {"electron barrier": {"bar": "missed, with an error in a change of 0.42 eV, against a bar of 0.40 and 1.50 for predicting no change, once two partly finished cases are counted", "least_change_taken_as_resolved": "0.45 eV"}}, "failed": {"a barrier's change between two contacts on one III–V crystal": "an error in a change of 0.22 eV, against a bar of 0.40 and 0.17 for predicting no change", "a barrier's change between two nitrides or other such compounds on Si or Ge": "an error in a change of 0.36 eV, against a bar of 0.40 and 0.26 for predicting no change"}}, "notes": ["every interface is clean and at 0 K; the search lets the outer 3 to 4 Å of each crystal mix, which for a reactive metal can take up most or all of the contact, as that may be only 11 Å thick", "the search is short and can miss the lowest arrangement, and the barriers have no image lowering or band bending", "the k-mesh is shifted to leave out the zone's centre, so states at a band's very edge aren't sampled; a negative barrier means that the Fermi level lies in the band, and its size is rough", "VASP supplied the band edges' small steps from the k-mesh to the true extrema, and the spin–orbit shift"], "caution": "Some of these results are doubtful; see the notes after them.", "electron_barrier_eV": 0.03, "hole_barrier_eV": 1.21, "hse06_band_gap_eV": 1.24, "interface_energy_J_per_m2": -0.17, "interface_energy_with_no_reservoir_J_per_m2": 0.61, "values_are": "means over the cells", "cells_without_a_result": 0, "barrier_standard_error_eV": 0.14, "barrier_standard_error_is": "from the 0.14 eV by which such a contact's cells usually scatter", "chemical_potentials_against_the_elements_eV": {"Cd": -0.57, "Te": -0.57, "Y": -1.02, "Ge": -0.61}, "cells": [{"contact_face": "(10-10)", "contact_strains_percent": [4.8, -4.9], "area_angstrom2": 86.1, "formula": "Cd28Ge30Te32Y24", "electron_barrier_eV": 0.03, "hole_barrier_eV": 1.21, "interface_energy_J_per_m2": -0.17, "k_mesh": [4, 2, 1], "largest_force_eV_per_angstrom": 0.099, "relaxation_settled": true, "thickest_mixed_layer_angstrom": 0.0, "contact_atoms": 54, "contact_atoms_over_3.6_angstrom_from_the_semiconductors": 42, "structure_from_the_learned_potential": {"lattice_angstrom": [[4.639, 4.639, 0.0], [-9.278, 9.278, 0.0], [0.739, 3.955, 39.731]], "species": ["Y", "Y", "Y", "Ge", "Ge", "Ge", "Ge", "Ge", "Ge", "Y", "Y", "Ge", "Ge", "Y", "Y", "Y", "Te", "Te", "Te", "Te", "Cd", "Cd", "Cd", "Cd", "Te", "Te", "Te", "Te", "Cd", "Cd", "Cd", "Cd", "Te", "Te", "Te", "Te", "Cd", "Cd", "Cd", "Cd", "Te", "Te", "Te", "Te", "Cd", "Cd", "Cd", "Cd", "Te", "Te", "Te", "Te", "Cd", "Cd", "Cd", "Cd", "Te", "Te", "Te", "Te", "Cd", "Cd", "Cd", "Cd", "Te", "Te", "Te", "Te", "Cd", "Cd", "Cd", "Cd", "Te", "Te", "Te", "Te", "Y", "Y", "Y", "Y", "Ge", "Ge", "Ge", "Ge", "Ge", "Ge", "Ge", "Y", "Y", "Y", "Y", "Y", "Y", "Ge", "Ge", "Ge", "Ge", "Ge", "Ge", "Y", "Y", "Y", "Ge", "Ge", "Ge", "Ge", "Ge", "Ge", "Ge", "Ge", "Ge", "Y", "Y", "Y"], "cartesian_positions_angstrom": [[-1.439, 5.857, -16.423], [1.667, 2.855, -16.332], [-4.596, 9.047, -16.235], [-4.452, 12.219, -16.216], [1.672, 5.982, -16.221], [-1.637, 8.816, -15.637], [-4.414, 6.093, -15.376], [-7.265, 9.492, -15.011], [-0.841, 3.265, -14.755], [3.676, 4.976, -14.294], [0.962, 8.097, -14.201], [-5.44, 11.213, -14.158], [0.442, 5.248, -14.038], [-2.449, 11.347, -14.03], [-2.508, 7.024, -13.38], [1.401, 2.538, -12.736], [-7.064, 9.058, -11.594], [-2.453, 4.638, -11.528], [-2.352, 9.398, -11.574], [2.564, 4.884, -11.282], [-4.735, 9.269, -9.94], [-0.026, 4.744, -9.892], [-0.064, 9.319, -9.789], [-4.487, 13.77, -9.602], [0.05, 2.379, -8.258], [-0.017, 6.983, -8.2], [-4.641, 7.002, -8.217], [-4.621, 11.446, -8.114], [-2.267, 11.592, -6.519], [2.309, 2.328, -6.524], [-2.277, 2.321, -6.572], [-2.337, 6.958, -6.537], [-6.959, 9.278, -4.92], [2.32, 4.639, -4.92], [-2.32, 4.639, -4.92], [-2.32, 9.278, -4.92], [0.0, 9.278, -3.28], [-4.639, 9.278, -3.28], [4.639, 4.639, -3.28], [0.0, 4.639, -3.28], [-4.639, 6.959, -1.64], [-4.639, 11.598, -1.64], [0.0, 2.32, -1.64], [0.0, 6.959, -1.64], [-2.32, 2.32, 0.0], [-2.32, 6.959, 0.0], [-2.32, 11.598, 0.0], [2.32, 2.32, 0.0], [-2.32, 4.639, 1.64], [-2.32, 9.278, 1.64], [-6.959, 9.278, 1.64], [2.32, 4.639, 1.64], [4.639, 4.639, 3.28], [0.0, 4.639, 3.28], [0.0, 9.278, 3.28], [-4.639, 9.278, 3.28], [0.0, 2.32, 4.92], [0.0, 6.959, 4.92], [-4.639, 6.959, 4.92], [-4.639, 11.598, 4.92], [-2.308, 11.601, 6.526], [2.32, 2.414, 6.538], [2.321, 6.961, 6.523], [-2.326, 6.851, 6.568], [-2.268, 9.245, 8.124], [-7.022, 9.332, 8.115], [-2.286, 4.542, 8.288], [2.26, 4.704, 8.256], [-4.65, 9.445, 9.59], [-0.033, 0.19, 9.783], [-0.006, 9.014, 9.841], [0.007, 4.602, 9.989], [-4.589, 7.001, 11.101], [-4.583, 11.698, 11.384], [-0.442, 6.848, 11.727], [0.505, 2.27, 11.664], [-2.155, 11.098, 12.972], [-6.374, 10.655, 13.634], [-3.025, 7.131, 13.722], [-0.3, 4.342, 13.768], [-3.334, 4.116, 13.832], [-5.647, 8.059, 15.115], [-3.736, 9.859, 15.03], [-0.557, 6.886, 15.3], [2.376, 3.764, 15.205], [0.606, 1.941, 15.529], [-2.361, 5.132, 15.908], [2.328, 6.743, 15.903], [-3.892, 12.881, 15.846], [-0.725, 9.8, 15.941], [0.038, 4.416, 17.553], [-3.057, 7.505, 17.555], [-6.199, 10.572, 17.443], [3.082, 4.348, 17.616], [0.046, 7.518, 17.696], [-3.176, 10.515, 17.592], [0.212, 1.502, 18.143], [-2.804, 4.661, 18.48], [-6.041, 7.642, 17.895], [2.192, 6.52, 19.675], [-0.942, 9.722, 19.638], [-3.984, 12.758, 19.634], [1.976, 3.21, 19.577], [-1.045, 6.465, 19.642], [-4.353, 9.364, 19.581], [0.053, 1.306, 21.27], [-3.162, 4.338, 21.334], [-6.078, 7.638, 21.379], [2.924, 4.253, 21.98], [-0.252, 7.19, 22.173], [-3.187, 10.501, 21.686], [-0.067, 4.321, 21.518], [-3.14, 7.455, 21.59], [-6.195, 10.569, 21.677]]}, "structure_relaxed_in_r2scan": {"lattice_angstrom": [[4.639, 4.639, 0.0], [-9.278, 9.278, 0.0], [0.735, 3.97, 39.728]], "species": ["Y", "Y", "Y", "Ge", "Ge", "Ge", "Ge", "Ge", "Ge", "Y", "Y", "Ge", "Ge", "Y", "Y", "Y", "Te", "Te", "Te", "Te", "Cd", "Cd", "Cd", "Cd", "Te", "Te", "Te", "Te", "Cd", "Cd", "Cd", "Cd", "Te", "Te", "Te", "Te", "Cd", "Cd", "Cd", "Cd", "Te", "Te", "Te", "Te", "Cd", "Cd", "Cd", "Cd", "Te", "Te", "Te", "Te", "Cd", "Cd", "Cd", "Cd", "Te", "Te", "Te", "Te", "Cd", "Cd", "Cd", "Cd", "Te", "Te", "Te", "Te", "Cd", "Cd", "Cd", "Cd", "Te", "Te", "Te", "Te", "Y", "Y", "Y", "Y", "Ge", "Ge", "Ge", "Ge", "Ge", "Ge", "Ge", "Y", "Y", "Y", "Y", "Y", "Y", "Ge", "Ge", "Ge", "Ge", "Ge", "Ge", "Y", "Y", "Y", "Ge", "Ge", "Ge", "Ge", "Ge", "Ge", "Ge", "Ge", "Ge", "Y", "Y", "Y"], "cartesian_positions_angstrom": [[-1.382, 5.863, -16.445], [1.669, 2.849, -16.331], [-4.603, 9.079, -16.271], [-4.476, 12.211, -16.234], [1.674, 5.962, -16.211], [-1.625, 8.836, -15.679], [-4.457, 6.042, -15.395], [-7.236, 9.503, -15.0], [-0.866, 3.28, -14.74], [3.71, 4.984, -14.327], [0.974, 8.056, -14.206], [-5.457, 11.194, -14.14], [0.438, 5.235, -14.039], [-2.502, 11.348, -14.046], [-2.481, 7.014, -13.403], [1.369, 2.587, -12.736], [-7.091, 9.065, -11.587], [-2.445, 4.639, -11.505], [-2.356, 9.389, -11.553], [2.585, 4.924, -11.278], [-4.747, 9.269, -9.974], [0.003, 4.748, -9.928], [-0.069, 9.317, -9.805], [-4.492, 13.741, -9.61], [0.05, 2.374, -8.258], [-0.017, 6.979, -8.192], [-4.649, 7.004, -8.21], [-4.629, 11.425, -8.097], [-2.276, 11.592, -6.536], [2.293, 2.33, -6.544], [-2.277, 2.322, -6.596], [-2.34, 6.958, -6.559], [-6.959, 9.278, -4.92], [2.32, 4.639, -4.92], [-2.32, 4.639, -4.92], [-2.32, 9.278, -4.92], [0.0, 9.278, -3.28], [-4.639, 9.278, -3.28], [4.639, 4.639, -3.28], [0.0, 4.639, -3.28], [-4.639, 6.959, -1.64], [-4.639, 11.598, -1.64], [0.0, 2.32, -1.64], [0.0, 6.959, -1.64], [-2.32, 2.32, 0.0], [-2.32, 6.959, 0.0], [-2.32, 11.598, 0.0], [2.32, 2.32, 0.0], [-2.32, 4.639, 1.64], [-2.32, 9.278, 1.64], [-6.959, 9.278, 1.64], [2.32, 4.639, 1.64], [4.639, 4.639, 3.28], [0.0, 4.639, 3.28], [0.0, 9.278, 3.28], [-4.639, 9.278, 3.28], [0.0, 2.32, 4.92], [0.0, 6.959, 4.92], [-4.639, 6.959, 4.92], [-4.639, 11.598, 4.92], [-2.309, 11.598, 6.546], [2.319, 2.398, 6.554], [2.32, 6.946, 6.539], [-2.33, 6.858, 6.587], [-2.268, 9.245, 8.119], [-7.015, 9.324, 8.122], [-2.284, 4.535, 8.255], [2.27, 4.686, 8.242], [-4.643, 9.426, 9.629], [-0.035, 0.178, 9.804], [0.007, 8.992, 9.853], [0.001, 4.586, 9.994], [-4.575, 6.966, 11.059], [-4.568, 11.692, 11.393], [-0.414, 6.83, 11.704], [0.461, 2.265, 11.65], [-2.113, 11.092, 12.972], [-6.428, 10.664, 13.622], [-2.999, 7.095, 13.693], [-0.341, 4.369, 13.775], [-3.328, 4.16, 13.85], [-5.617, 8.098, 15.104], [-3.751, 9.834, 15.026], [-0.598, 6.852, 15.342], [2.353, 3.766, 15.202], [0.586, 1.956, 15.527], [-2.367, 5.143, 15.957], [2.296, 6.752, 15.901], [-3.909, 12.908, 15.881], [-0.688, 9.785, 15.972], [0.03, 4.414, 17.541], [-3.063, 7.511, 17.546], [-6.208, 10.59, 17.422], [3.065, 4.354, 17.604], [0.036, 7.512, 17.693], [-3.177, 10.54, 17.586], [0.172, 1.489, 18.12], [-2.839, 4.664, 18.501], [-6.058, 7.62, 17.897], [2.188, 6.511, 19.682], [-0.976, 9.712, 19.654], [-4.004, 12.743, 19.648], [2.043, 3.27, 19.618], [-1.038, 6.462, 19.638], [-4.282, 9.434, 19.599], [0.05, 1.301, 21.281], [-3.164, 4.318, 21.362], [-6.073, 7.652, 21.321], [2.894, 4.258, 22.003], [-0.278, 7.163, 22.256], [-3.181, 10.526, 21.707], [-0.084, 4.328, 21.529], [-3.126, 7.464, 21.592], [-6.181, 10.578, 21.712]]}}], "notes_on_the_results": {"notes": ["in cell 1 the two interfaces together are rich in the semiconductor's anions, as the search could choose among a face's endings and add atoms; a real contact with fewer to draw on could have another barrier", "at electron barriers under 0.12 eV the Fermi level is inside r²SCAN's own conduction band, whose electrons may hold the barrier up", "a negative interface energy may mean that the two crystals gain by reacting, or may come from where a free chemical potential was put in its range. The barrier is that of the arrangements found, and another search could give a different one", "the search could add or remove atoms at the chemical potentials given, as if from a reservoir, and the interface energy includes what that gained; had the two crystals been their only source, with pure elements left over, the same cells would give 0.61 J/m², or less if those elements reacted in turn", "the calculated gap is 0.2 to 0.4 eV narrower than the measured one"]}, "run_times": ["structure search with the learned potential PET-MAD (114 atoms): 600 s on 16 vCPUs (AMD EPYC).", "r²SCAN relaxation in our DFT code (114 atoms): 171 s on 16 vCPUs (AMD EPYC).", "r²SCAN single point in our DFT code (114 atoms): 522 s on 16 vCPUs (AMD EPYC)."]}